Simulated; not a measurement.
{"formula": "Be3Mn4Si3O12S", "space_group": "P-43n", "property": "relaxed structure and ground state", "method": {"name": "rev-vdW-DF2", "program": "VASP 6.6.1", "in_general": "The crystal is relaxed with density functional theory in VASP, a plane-wave PAW code, using rev-vdW-DF2, a nonlocal van der Waals functional, with spin. DFT starts from a learned potential's guess (PET-MAD or PET-OMat) where that lies near the starting structure, and from the starting structure too where the guess goes far. A few collinear magnetic orders are tried wherever a moment survives, and the relaxation keeps the starting symmetry unless such an order lowers it. All this is at 0 K, for perfectly ordered crystals, without zero-point energy, spin–orbit coupling or a Hubbard U. VASP gives the energies, forces and stresses, and our own optimiser moves the atoms and the cell, with the stress corrected for the finite cutoff.", "caveats": ["This functional's exchange is a GGA's, which makes a magnetic insulator's gap far too narrow, or closes it. In our test rev-vdW-DF2 gave NiCl₂ 1.0 eV, where HSE06 gave 4.2."]}, "notes": ["This functional's exchange is a GGA's, which makes a magnetic insulator's gap far too narrow, or closes it. In our test rev-vdW-DF2 gave NiCl₂ 1.0 eV, where HSE06 gave 4.2."], "structure": {"cell": {"a": 8.267}, "sites": [["Be", "6c", 0.25, 0.5, 0], ["Mn", "8e", 0.1665, 0.1665, 0.1665], ["Si", "6d", 0.25, 0, 0.5], ["O", "24i", 0.088, 0.3603, 0.6395], ["S", "2a", 0, 0, 0]], "relaxed_in": "rev-vdW-DF2", "starting_structure": "a calculated one from the Materials Project", "before_relaxation": {"space_group": "P-43n", "cell": {"a": 8.387}, "sites": [["Be", "6c", 0.25, 0.5, 0], ["Mn", "8e", 0.1713, 0.1713, 0.1713], ["Si", "6d", 0.25, 0, 0.5], ["O", "24i", 0.0818, 0.3583, 0.6416], ["S", "2a", 0, 0, 0]]}}, "values": {"volume_Å3_per_atom": 12.28, "density_g_per_cm3": 3.26, "formation_energy_eV_per_atom": -2.356, "band_gap_eV": 2.47, "least_direct_gap_eV": 2.51, "magnetic_order": "antiferromagnetic", "net_spin_moment_μB_per_formula_unit": 0.0, "largest_atomic_spin_moment_μB": 3.91}, "notes_on_the_results": {"notes": ["Relaxed Be₃Mn₄Si₃O₁₂S: space group P-43n, 46 atoms in the primitive cell, 12.28 Å³ per atom, 3.26 g/cm³", "Neighbours: Be has 4 O at 1.64 Å [BeO₄ tetrahedron]. Mn has 3 O at 2.05 Å and 1 S at 2.38 Å [MnO₃S tetrahedron, angles 102 to 116°]. Si has 4 O at 1.64 Å [SiO₄ tetrahedron]. O has 1 Be at 1.64 Å, 1 Si at 1.64 Å and 1 Mn at 2.05 Å. S has 4 Mn at 2.38 Å. The shortest Be–Si distance is 2.92 Å, Be–Mn 3.16 Å, Mn–Si 3.16 Å and Mn–Mn 3.89 Å.", "Formation energy: −2.356 eV per atom, from hcp Be (space group P6_3/mmc), antiferromagnetic γ-Mn (space group I4/mmm, not its usual form), Si (space group Fd-3m), O₂ molecules and orthorhombic S₈ (space group Fddd).", "Magnetism: antiferromagnetic, with no net moment. Spins are opposed in 2/3 of the Mn–Mn pairs at 3.89 Å and in 2/3 at 4.57 Å. The spins form alternating (100) layers, 1.4 to 2.8 Å apart. The moments within atomic spheres, whose radii are about 0.4 of each atom's shortest bond and so grow with it, are Mn ±3.91, O ±0.04 μB. A doubled cell would be over our limit of 80 atoms, so spins that are one cell apart were parallel in every start.", "This is the lowest state found from four collinear starts. On the structure relaxed from parallel spins, rougher runs with fewer k-points give the states these energies in meV per Mn, by the share of Mn–Mn pairs that are opposed: this order (2/3 at 3.97 Å and 2/3 at 4.56 Å), −57; 2/3 at 3.97 Å and 1/3 at 4.56 Å, −56; none at 3.97 Å and all at 4.56 Å, −4.2; parallel, 0. With each relaxed and with the full k-points, this state lies 63 meV per Mn below parallel spins.", "Band gap (rev-vdW-DF2): 2.47 eV, indirect, from M to Γ. The least direct gap is 2.51 eV, at Γ."]}, "run_times": {"this_calculation": ["The learned potential PET-OMat, first guess at the structure, which DFT may not use (46 atoms): 10 s on 4 vCPUs (Intel Xeon).", "VASP, rev-vdW-DF2 single point, 8 runs (46 atoms, spin-polarised): from 2.8 min (3×3×3 k-mesh, light settings) to 9.1 min (54 k-points) on 32 vCPUs, summing to 39 min.", "The learned potential PET-OMat, finite-difference Hessian to precondition DFT's relaxation, 2 runs (46 atoms): 11 to 12 s each on 4 vCPUs (Intel Xeon).", "VASP, rev-vdW-DF2 relaxation, 2 runs (46 atoms, 3×3×3 k-mesh, spin-polarised, 4 steps): 13 to 14 min each on 32 vCPUs (AMD EPYC).", "VASP, rev-vdW-DF2 single point with band energies (46 atoms, 36 k-points, bands at 112 k-points, spin-polarised): 72 min on 32 vCPUs (Intel Xeon).", "Together these used 74 vCPU-hours."]}}